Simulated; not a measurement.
{"formula": "Ag2PdP2O7", "space_group": "C2/c", "property": "band gap under pressure", "method": {"name": "r²SCAN, from cells of slightly less and more volume with the shape and atoms relaxed, at 0 K", "program": "dft", "known_error": "In our tests of r²SCAN on nine mostly stiff crystals without moments, the gap's dE/d ln V was on average 1.0 eV from the measured one and its dE/dP 7 meV per GPa, though a soft crystal's error per GPa can be many times that."}, "notes": ["The remaining notes are on the crystal's structure and ground state.", "r²SCAN puts Cu's and Ag's filled d levels too high, so such a compound's gap is typically 0.8 to 1.5 eV too narrow, and can close."], "caution": "Some of these results are doubtful; see the notes after them.", "structure": {"cell": {"a": 16.272, "b": 5.554, "c": 8.56, "beta": 120.67}, "sites": [["Ag", "8f", 0.2435, 0.2056, 0.291], ["Pd", "4a", 0, 0, 0], ["P", "8f", 0.1023, 0.3429, 0.849], ["O", "4e", 0, 0.5245, 0.25], ["O", "8f", 0.1061, 0.1908, 0.003], ["O", "8f", 0.1068, 0.1918, 0.7028], ["O", "8f", 0.1792, 0.4692, 0.424]], "relaxed_in": "r²SCAN", "starting_structure": "a measured one from the Crystallography Open Database"}, "values": {"gap_slope_with_pressure_meV_per_GPa": null, "gap_slope_with_log_volume_eV": null, "least_direct_gap_slope_with_log_volume_eV": null, "hydrostatic_bulk_modulus_GPa": null}, "ground_state": {"method": "r²SCAN", "program": "dft", "energy_above_hull_meV_per_atom": 0, "band_gap_eV": 1.56, "magnetic_order": "none"}, "notes_on_the_results": {"notes": ["Under pressure the structure rearranges, with atoms moving by up to 0.26 Å, so the numbers that follow may be far off, and don't count as results. With 2% less and more volume (steps of 0.02 in ln V), and the shape and atoms relaxed, the pressure changes by +0.82 and −1.36 GPa, which is a bulk modulus of 54.6 GPa. Each 1% of volume changes a by 0.40%, b by 0.35% and c by 1.04%, and the angles too. The r²SCAN gap changes by −24 meV when squeezed and by −1 meV when stretched. Those make no single slope. The squeezed side alone gives a dE/d ln V of 1.19 eV and the stretched side −0.04, and neither counts as a result. The least direct gap changes by 0 meV when squeezed and by −45 meV when stretched. Those make no single slope. The squeezed side alone gives a dE/d ln V of −0.01 eV and the stretched side −2.25, and neither counts as a result."]}, "run_times": {"this_property": ["r²SCAN relaxation in a fixed cell, 9 runs (24 atoms, 120 k-points): from 14 s (1 step) to 1.9 min (6 steps) on 16 vCPUs (AMD EPYC), summing to 7.4 min.", "r²SCAN single point with band energies, 3 runs (24 atoms, 36 k-points): from 13 s (bands at 52 k-points) to 15 s (bands at 47 k-points) on 16 vCPUs (AMD EPYC), summing to 42 s.", "Together these used 2.2 vCPU-hours."]}}